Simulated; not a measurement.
{"formula": "C6H6Cl2N2Pt", "space_group": "P2_1/c", "property": "Bader charges", "method": {"name": "r²SCAN+rVV10, with Bader's analysis of the density", "program": "our DFT code", "known_error": "In our tests on over 100 crystals, our DFT code's and VASP's mean charges of an element differed by 0.01 e in the median, and by about 0.3 e at most, in perchlorates, where our DFT code's match a calculation with all the electrons."}, "notes": ["Sites are numbered by element in the order of the structure's list, and are given only where an element's atoms differ by 0.05 e or more.", "A Bader charge is not an oxidation state: in a salt it's usually smaller, and in an alloy it also counts how the atoms share the space.", "Our own script averages the atoms' charges, and gives any maximum of the density on a bond between two like atoms of a non-metal or metalloid to those atoms.", "The values leave out spin–orbit coupling.", "The remaining notes are on the crystal's structure and ground state.", "In a crystal of molecules, the gap in r²SCAN+rVV10 was typically 35 to 45% narrower than by G₀W₀ in our tests.", "With spin–orbit coupling a gap in r²SCAN+rVV10 is usually too narrow, so it needn't be nearer the real one than the gap without."], "caution": "The crystal's structure or ground state is in some doubt; see the notes after the results.", "structure": {"cell": {"a": 7.375, "b": 10.963, "c": 11.653, "beta": 121.73}, "sites": [["Pt", "4e", 0.1512, 0.0162, 0.3782], ["C", "4e", 0.0873, 0.2208, 0.4968], ["C", "4e", 0.229, 0.1465, 0.6116], ["C", "4e", 0.3112, 0.179, 0.745], ["C", "4e", 0.4106, 0.5385, 0.1753], ["C", "4e", 0.4506, 0.0999, 0.8465], ["C", "4e", 0.4992, -0.0102, 0.8106], ["N", "4e", 0.0362, 0.1767, 0.3808], ["N", "4e", 0.2804, 0.0383, 0.5776], ["H", "4e", 0.0278, 0.1917, 1.0069], ["H", "4e", 0.0643, 0.7272, 0.2039], ["H", "4e", 0.2627, 0.235, 0.2666], ["H", "4e", 0.3923, 0.0742, 0.1134], ["H", "4e", 0.4429, 0.6232, 0.1418], ["H", "4e", 0.479, 0.6241, 0.5483], ["Cl", "4e", 0.0103, 0.5141, 0.3521], ["Cl", "4e", 0.2928, 0.6757, 0.8927]], "relaxed_in": "r²SCAN+rVV10", "starting_structure": "a measured one from the Crystallography Open Database"}, "values": {"mean_charges_e": {"Pt": 0.76, "C": 0.28, "N": -1.22, "H": 0.18, "Cl": -0.55}, "charges_of_unlike_sites_e": {"C1": 0.67, "C2": 0.47, "C3": 0.0, "C4": 0.53, "C5": 0.01, "C6": 0.02, "H1": 0.17, "H2": 0.48, "H3": 0.1, "H4": 0.09, "H5": 0.12, "H6": 0.11}, "mean_basin_volumes_Å3": {"Pt": 20.6, "C": 10.2, "N": 12.4, "H": 5.3, "Cl": 30.4}}, "ground_state": {"method": "r²SCAN+rVV10", "program": "our DFT code", "energy_above_hull_meV_per_atom": 226, "magnetic_order": "none"}, "notes_on_the_results": {"notes": ["The remaining notes are on the crystal's structure and ground state.", "Its volume ends 5% smaller than in the measured structure from which it began. The calculation leaves out thermal and zero-point expansion.", "The ground state's band edges weren't searched for again with spin–orbit coupling, so its gap with that may be too wide."]}, "run_times": {"this_property": ["Our DFT code, r²SCAN+rVV10 single point with Bader charges (68 atoms, 48 k-points): 20 s on 16 vCPUs (AMD EPYC)."]}}